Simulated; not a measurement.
{"formula": "RbScCr2O8", "space_group": "P-3m1", "property": "band gap under pressure", "method": {"name": "r²SCAN, from cells of slightly less and more volume with the shape and atoms relaxed, at 0 K", "program": "dft", "known_error": "In our tests of r²SCAN on nine mostly stiff crystals without moments, the gap's dE/d ln V was on average 1.0 eV from the measured one and its dE/dP 7 meV per GPa, though a soft crystal's error per GPa can be many times that."}, "notes": ["The remaining notes are on the crystal's structure and ground state.", "In a chromate or an alkali metal's vanadate, the gap in r²SCAN can be too wide, as four were by 15 to 23% in our tests."], "caution": "Some of these results are doubtful; see the notes after them.", "structure": {"cell": {"a": 5.569, "c": 7.638}, "sites": [["Rb", "1a", 0, 0, 0], ["Sc", "1b", 0, 0, 0.5], ["Cr", "2d", "1/3", "2/3", 0.2643], ["O", "2d", "1/3", "2/3", 0.0555], ["O", "6i", 0.1713, 0.8287, 0.3342]], "relaxed_in": "r²SCAN", "starting_structure": "a calculated one from the Materials Cloud three-dimensional crystals database, as copied in the data set Massive Atomic Diversity"}, "values": {"gap_slope_with_pressure_meV_per_GPa": 5.4, "gap_slope_with_log_volume_eV": -0.15, "least_direct_gap_slope_with_log_volume_eV": -0.15, "hydrostatic_bulk_modulus_GPa": 28.2}, "ground_state": {"method": "r²SCAN", "program": "dft", "energy_above_hull_meV_per_atom": 0, "band_gap_eV": 2.64, "magnetic_order": "none"}, "notes_on_the_results": {"notes": ["With 2% less and more volume (steps of 0.02 in ln V), and the shape and atoms relaxed, the pressure changes by +0.62 and −0.51 GPa, which is a bulk modulus of 28.2 GPa. Each 1% of volume changes a by 0.13% and c by 0.73%.", "The r²SCAN gap changes by +3 meV when squeezed and by −3 meV when stretched, so dE/d ln V is −0.15 eV and dE/dP is 5.4 meV per GPa.", "The gap stays direct, so the least direct gap has nearly the same slope.", "A slope of under 1 eV in the volume is within the method's error, so even its sign is unsure."]}, "run_times": {"this_property": ["r²SCAN relaxation in a fixed cell, 7 runs (12 atoms, 240 k-points): from 6 s (1 step) to 12 s (4 steps) on 16 vCPUs (AMD EPYC), summing to 66 s.", "r²SCAN single point with band energies, 3 runs (12 atoms, 48 k-points, bands at 29 k-points): 6 to 7 s each on 4 vCPUs (AMD EPYC), summing to 20 s.", "Together these used 19 vCPU-minutes."]}}